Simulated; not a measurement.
{"formula": "Zr2SeS3", "space_group": "Pmn2_1", "property": "band gap under pressure", "method": {"name": "r²SCAN+rVV10, from cells of slightly less and more volume with the shape and atoms relaxed, at 0 K", "program": "dft", "known_error": "In our tests of r²SCAN on nine mostly stiff crystals without moments, the gap's dE/d ln V was on average 1.0 eV from the measured one and its dE/dP 7 meV per GPa, though a soft crystal's error per GPa can be many times that."}, "notes": ["Its molecules, chains or layers are only weakly bound to one another, so the modulus, and any slope per GPa, is rough."], "caution": "Some of these results are doubtful; see the notes after them.", "structure": {"cell": {"a": 3.703, "b": 6.414, "c": 12.077}, "sites": [["Zr", "2a", 0, 0.0809, 0], ["Zr", "2a", 0, 0.4149, 0.4979], ["Se", "2a", 0, 0.7504, 0.3647], ["S", "2a", 0, 0.0827, 0.6166], ["S", "2a", 0, 0.4153, 0.1155], ["S", "2a", 0, 0.7496, 0.8797]], "relaxed_in": "r²SCAN+rVV10", "starting_structure": "a calculated one from the Open Quantum Materials Database"}, "values": {"gap_slope_with_pressure_meV_per_GPa": null, "gap_slope_with_log_volume_eV": null, "least_direct_gap_slope_with_log_volume_eV": null, "hydrostatic_bulk_modulus_GPa": 27.7}, "ground_state": {"method": "r²SCAN+rVV10", "program": "dft", "energy_above_hull_meV_per_atom": 6, "band_gap_eV": 1.09, "magnetic_order": "none"}, "notes_on_the_results": {"notes": ["With 2% less and more volume (steps of 0.02 in ln V), and the shape and atoms relaxed, the pressure changes by +0.62 and −0.49 GPa, which is a bulk modulus of 27.7 GPa. Each 1% of volume changes a by 0.13%, b by 0.12% and c by 0.75%.", "The r²SCAN+rVV10 gap changes by −48 meV when squeezed and by +31 meV when stretched. Those make no single slope. The squeezed side alone gives a dE/d ln V of 2.38 eV and the stretched side 1.55, and neither counts as a result.", "The least direct gap changes by −55 meV when squeezed and by +31 meV when stretched. Those make no single slope. The squeezed side alone gives a dE/d ln V of 2.76 eV and the stretched side 1.54, and neither counts as a result.", "The remaining notes are on the crystal's structure and ground state.", "At its size, the gap in r²SCAN+rVV10 is typically 20 to 40% too narrow, by our tests, and can be under half the real one."]}, "run_times": {"this_property": ["r²SCAN+rVV10 relaxation in a fixed cell, 6 runs (12 atoms, 150 k-points): from 8 s (1 step) to 23 s (5 steps) on 16 vCPUs (AMD EPYC), summing to 1.8 min.", "r²SCAN+rVV10 single point with band energies, 3 runs (12 atoms, bands at 22 k-points): from 14 s to 18 s (both of those: 30 k-points) on 4 vCPUs (AMD EPYC), summing to 47 s.", "Together these used 32 vCPU-minutes."]}}